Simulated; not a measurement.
{"formula": "Co2In2O7", "space_group": "I4_1/amd", "property": "electronic permittivity and Born charges", "method": {"name": "HSE06 perturbation theory, with the ions held, on the structure from r²SCAN+U (U = 2.3 eV on Co), in its magnetic order and averaged over that order's domains", "program": "dft", "known_error": "In our tests of HSE06 on 15 magnetic insulators, beside four in which it gave no value or didn't finish, the electronic permittivity was typically 6% from the measured one, and no crystal's mean error was much over 10%, except in two compounds of Eu, whose values were 20 and 51% too high."}, "notes": ["The indices and the reflectance, at normal incidence, hold well below the gap and above the vibrations, and the polarisability is by Clausius and Mossotti's relation. A single permittivity is a mean over directions, and the single index and the reflectance follow from the mean electronic permittivity. The principal indices are listed lowest first, and the birefringence is their spread.", "Tensors have x along a and y in the plane of a and b, and a Born tensor is that of the atom at its site's listed position, with a row for each direction of the field. An element's sites are numbered in the structure's order.", "The structure's stability wasn't tested in HSE06.", "The remaining notes are on the crystal's structure and ground state.", "In our tests on oxides, the gap in r²SCAN with a U missed measured ones by 0.5 eV on average, and was about as often too wide as too narrow.", "r²SCAN+U can choose the wrong magnetic order, or give one to a crystal that really has none.", "With a U, an order of the d orbitals can distort a crystal far more than it really does."], "caution": "Some of these results are doubtful; see the notes after them.", "values": {"electronic_permittivity": 8.14, "refractive_index": 2.85, "principal_refractive_indices": [2.831, 2.831, 2.897], "birefringence": 0.066, "reflectance_below_the_gap": 0.231, "electronic_polarisability_Å3_per_formula_unit": 18.8, "electronic_permittivity_tensor": [[8.02, 0, 0], [0, 8.02, 0], [0, 0, 8.39]], "born_charges_e": [{"site": "Co", "mean": 4.11, "tensor": [[4.64, 0, 0], [0, 3.18, 0.28], [0, 0.41, 4.52]]}, {"site": "In", "mean": 3.59, "tensor": [[3.77, 0, 0], [0, 3.45, 0.21], [0, 0.22, 3.54]]}, {"site": "O1", "mean": -2.26, "tensor": [[-2.25, 0, 0], [0, -2.25, 0], [0, 0, -2.29]]}, {"site": "O2", "mean": -2.18, "tensor": [[-1.11, 0, 0], [0, -3.92, 0], [0, 0, -1.5]]}, {"site": "O3", "mean": -2.2, "tensor": [[-1.94, 0.77, 0.95], [0.77, -1.94, -0.95], [1.15, -1.15, -2.71]]}]}, "structure": {"origin_choice": 2, "cell": {"a": 6.836, "c": 9.549}, "sites": [["Co", "8c", 0, 0, 0], ["In", "8d", 0, 0, 0.5], ["O", "4b", 0, 0.25, 0.375], ["O", "8e", 0, 0.25, 0.0822], ["O", "16g", 0.2034, 0.4534, 0.875]], "relaxed_in": "r²SCAN+U (U = 2.3 eV on Co)", "starting_structure": "a calculated one from the Materials Project"}, "ground_state": {"method": "r²SCAN+U", "program": "dft", "energy_above_hull_meV_per_atom": 73, "magnetic_order": "antiferromagnetic"}, "notes_on_the_results": {"notes": ["Where the gap without exact exchange is narrow or closed, as it is here, HSE06's electronic permittivity can be far off.", "The remaining notes are on the crystal's structure and ground state.", "The crystal's relaxation began in space group Fd-3m with 22 atoms in the primitive cell, and didn't keep that symmetry."]}, "run_times": {"this_property": ["HSE06 single point (44 atoms, 36 k-points, spin-polarised): 67 min on 16 vCPUs (Intel Xeon).", "HSE06 DFPT permittivity and Born charges with their ground state (44 atoms, 36 k-points, further k-points of its own for the field's response, spin-polarised): 38 min on 32 vCPUs (Intel Xeon).", "Together these used 38 vCPU-hours."]}}